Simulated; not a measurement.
{"formula": "LaRh3B", "space_group": "Pm-3m", "property": "magnetic ground state among collinear orders", "method": {"name": "r²SCAN", "program": "dft", "known_error": "On metals with no moment on V to Ni or in an f shell in our tests, it told rightly whether a magnet has a net moment or is an antiferromagnet in 4 of 7, gave moments to 7 of 18 that have no magnetic order, and made weak magnets' moments several times too large."}, "notes": ["The moments are spins alone, and a site's is that within a sphere whose radius is about 0.4 of its atom's shortest bond."], "caution": "Some of these results are doubtful; see the notes after them.", "values": {"magnetic_order": "ferromagnetic", "kind_of_order_is_decided_in_this_method": false, "net_moment_μB_per_formula_unit": 0.55, "magnetisation_T": 0.083, "site_moments_μB": {"Rh": 0.2}, "spin_polarisation_at_fermi_level_percent": -30, "list_of_orders": [{"order": "parallel spins", "energy_meV_per_magnetic_atom": 0}, {"order": "no moments", "energy_meV_per_magnetic_atom": 3.6}]}, "structure": {"cell": {"a": 4.258}, "sites": [["La", "1a", 0, 0, 0], ["Rh", "3c", 0, 0.5, 0.5], ["B", "1b", 0.5, 0.5, 0.5]], "relaxed_in": "r²SCAN", "starting_structure": "a measured one from the Crystallography Open Database"}, "ground_state": {"method": "r²SCAN", "program": "dft", "energy_above_hull_meV_per_atom": 0}, "notes_on_the_results": {"notes": ["By their coarse meshes of k-points, the list's energies can be several meV off.", "The polarisation is averaged over about 0.1 eV, and is negative since it favours the minority spin.", "The magnetic order is undecided, since the lowest states are too close to rank with confidence. One of them has no moments, and the values are for another. DFT often gives a metal weak moments that the real one lacks, so this one's may not be real.", "This is the lowest state found from six collinear starts. The list's distances and energies, per Rh, are from rougher runs with fewer k-points, on the structure relaxed from parallel spins. With the full k-points, and relaxed only where that promised a gain, the best other state lies 2.4 meV per Rh higher."]}}